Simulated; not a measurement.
{"formula": "Ca5As8", "space_group": "C2/m", "property": "electric field gradients and quadrupole couplings", "method": {"name": "r²SCAN+rVV10", "program": "dft", "known_error": "In our tests on 74 crystals, 83 quadrupole couplings of various elements lay typically 10% from the measured ones, and within 25% four times in five, though small ones can be far off."}, "notes": ["The gradients are for atoms at rest. Vzz is the tensor's principal value of largest size. A coupling is the size of eQVzz/h, for the isotope's tabulated quadrupole moment Q (Stone, IAEA, INDC(NDS)-0833, 2021). A site's number counts its element's sites in the structure's order."], "caution": "The crystal's structure or ground state is in some doubt; see the notes after the results.", "values": {"sites": {"Ca1": {"Vzz_1e21_V_per_m2": 3.01, "asymmetry": 0.26, "isotope": "43Ca", "quadrupole_coupling_size_MHz": 2.97, "highest_NQR_line_MHz": 0.632}, "Ca2": {"Vzz_1e21_V_per_m2": -1.57, "asymmetry": 0.02, "isotope": "43Ca", "quadrupole_coupling_size_MHz": 1.55, "highest_NQR_line_MHz": 0.333}, "Ca3": {"Vzz_1e21_V_per_m2": -0.25, "asymmetry": 0.01, "isotope": "43Ca", "quadrupole_coupling_size_MHz": 0.249, "highest_NQR_line_MHz": 0.053}, "As1": {"Vzz_1e21_V_per_m2": 31.7, "asymmetry": 0.11, "Vzz_axis": "towards a neighbouring As", "isotope": "75As", "quadrupole_coupling_size_MHz": 238, "highest_NQR_line_MHz": 119}, "As2": {"Vzz_1e21_V_per_m2": 3.11, "asymmetry": 0.15, "Vzz_axis": "towards a neighbouring As", "isotope": "75As", "quadrupole_coupling_size_MHz": 23.4, "highest_NQR_line_MHz": 11.7}, "As3": {"Vzz_1e21_V_per_m2": 31.6, "asymmetry": 0.12, "Vzz_axis": "towards a neighbouring As", "isotope": "75As", "quadrupole_coupling_size_MHz": 237, "highest_NQR_line_MHz": 119}}}, "structure": {"cell": {"a": 7.152, "b": 12.343, "c": 7.767, "beta": 107.89}, "sites": [["Ca", "2a", 0, 0, 0], ["Ca", "4g", 0, 0.3277, 0], ["Ca", "4h", 0, 0.1658, 0.5], ["As", "4i", 0.2596, 0, 0.7498], ["As", "4i", 0.4446, 0, 0.3295], ["As", "8j", 0.2439, 0.3376, 0.7467]], "relaxed_in": "r²SCAN+rVV10", "starting_structure": "a guess, made by putting other elements into another crystal's structure, and relaxing or resizing it with learned potentials"}, "ground_state": {"method": "r²SCAN+rVV10", "program": "dft", "energy_above_hull_meV_per_atom": 17, "magnetic_order": "none"}, "notes_on_the_results": {"notes": ["By Löwdin's projections, As1's p orbital along the axis of Vzz holds 0.96 electrons, and the two across it 1.52 each on average; As2's p orbital along the axis of Vzz holds 1.05 electrons, and the two across it 1.01 each on average; As3's p orbital along the axis of Vzz holds 0.96 electrons, and the two across it 1.52 each on average. These counts move charge from anions to cations, so they compare only between sites with like neighbours, and to about 0.03 electron. In our tests such counts followed large changes of a gradient, but not always those of about 10%.", "The remaining notes are on the crystal's structure and ground state.", "At its size, the gap in r²SCAN+rVV10 is typically 20 to 40% too narrow, by our tests, and can be under half the real one."]}, "run_times": {"this_property": ["r²SCAN+rVV10 single point with electric field gradients (13 atoms, 135 k-points): 11 s on 16 vCPUs (AMD EPYC).", "r²SCAN+rVV10 single point (13 atoms, 135 k-points): 17 s on 16 vCPUs (AMD EPYC).", "Together these used 7.5 vCPU-minutes."]}}